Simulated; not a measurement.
{"formula": "Ni3Cr(PO4)4", "space_group": "Pm", "property": "Bader charges", "method": {"name": "r²SCAN+U (U = 2.4 eV on Ni and 1 eV on Cr), with Bader's analysis of the density", "program": "our DFT code", "known_error": "In our tests on over 100 crystals, our DFT code's and VASP's mean charges of an element differed by 0.01 e in the median, and by about 0.3 e at most, in perchlorates, where our DFT code's match a calculation with all the electrons."}, "notes": ["Sites are numbered by element in the order of the structure's list, and are given only where an element's atoms differ by 0.05 e or more.", "A Bader charge is not an oxidation state: in a salt it's usually smaller, and in an alloy it also counts how the atoms share the space.", "Our own script averages the atoms' charges, and gives any maximum of the density on a bond between two like atoms of a non-metal or metalloid to those atoms.", "Electrons between the atoms, as in an electride, count as an atom's unless the density has a maximum there.", "The remaining notes are on the crystal's structure and ground state.", "r²SCAN+U can choose the wrong magnetic order, or give one to a crystal that really has none."], "caution": "The crystal's structure or ground state is in some doubt; see the notes after the results.", "values": {"mean_charges_e": {"Ni": 1.51, "Cr": 2.12, "P": 3.86, "O": -1.38}, "charges_of_unlike_sites_e": {"Ni1": 1.53, "Ni2": 1.47, "Ni3": 1.54, "O1": -1.45, "O2": -1.35, "O3": -1.4, "O4": -1.4, "O5": -1.41, "O6": -1.41, "O7": -1.45, "O8": -1.36, "O9": -1.38, "O10": -1.37, "O11": -1.34, "O12": -1.35}, "mean_basin_volumes_Å3": {"Ni": 8.3, "Cr": 7.2, "P": 2.8, "O": 13.3}}, "structure": {"cell": {"a": 4.691, "b": 5.647, "c": 9.691, "beta": 90.4}, "sites": [["Ni", "1a", 0, 0, 0], ["Ni", "1a", 0.3805, 0, 0.5006], ["Ni", "1b", 0.5029, 0.5, 0.9539], ["Cr", "1b", 0.8853, 0.5, 0.4524], ["P", "1a", 0.5506, 0, 0.8201], ["P", "1a", 0.853, 0, 0.3123], ["P", "1b", 0.0561, 0.5, 0.1333], ["P", "1b", 0.319, 0.5, 0.6375], ["O", "1a", 0.17, 0, 0.3305], ["O", "1a", 0.2291, 0, 0.8383], ["O", "1a", 0.6078, 0, 0.667], ["O", "1a", 0.7609, 0, 0.1634], ["O", "1b", 0.1124, 0.5, 0.289], ["O", "1b", 0.2659, 0.5, 0.7907], ["O", "1b", 0.6339, 0.5, 0.6062], ["O", "1b", 0.7334, 0.5, 0.1156], ["O", "2c", 0.156, 0.2947, 0.5601], ["O", "2c", 0.2085, 0.2893, 0.0614], ["O", "2c", 0.7097, 0.2146, 0.3936], ["O", "2c", 0.7052, 0.2111, 0.8938]], "relaxed_in": "r²SCAN+U (U = 2.4 eV on Ni and 1 eV on Cr)", "starting_structure": "a calculated one from the Alexandria database"}, "ground_state": {"method": "r²SCAN+U", "program": "our DFT code", "energy_above_hull_meV_per_atom": 108, "magnetic_order": "ferromagnetic"}, "notes_on_the_results": {"notes": ["The remaining notes are on the crystal's structure and ground state.", "The crystal comes out as a metal with its U, which suits insulators: a U favours moments, and an order of charges or orbitals that would open a gap can be missed."]}, "run_times": {"this_property": ["Our DFT code, r²SCAN+U single point with Bader charges (24 atoms, 378 k-points, spin-polarised): 3.2 min on 16 vCPUs (AMD EPYC)."]}}